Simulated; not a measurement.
{"formula": "Pu7O12", "space_group": "R-3", "property": "band gap", "method": {"name": "HSE06, without phonons or spin–orbit coupling", "program": "dft", "known_error": "We have no test on such magnets, and in our tests on four magnetic dioxides of actinides HSE06 missed the measured gap by 0.3 eV on average."}, "notes": ["The least direct gap is taken within one spin.", "HSE06's band edges were sought on its k-mesh, at points where the ground state's bands lie at or near their edges, and where its own levels pointed to a narrower gap. So a place that symmetry doesn't fix is usually taken from those bands, and is only rough.", "HSE06 with spin–orbit coupling isn't set up here for magnets.", "Spin–orbit coupling, which is left out, splits a partly filled f shell, and may change this gap markedly.", "Coordinates of k are in the reciprocal axes of the conventional cell.", "The remaining notes are on the crystal's structure and ground state.", "A partly filled 5f shell has several states in r²SCAN, and a calculation can end in one that is up to 0.1 eV per atom above the lowest, with another gap and another ranking of the magnetic orders.", "r²SCAN can give a metal moments that are too large, or that the real one lacks, and can choose the wrong order."], "caution": "Some of these results are doubtful; see the notes after them.", "structure": {"cell": {"a": 10.221, "c": 9.495}, "sites": [["Pu", "3a", 0, 0, 0], ["Pu", "18f", 0.0472, 0.2542, 0.6546], ["O", "18f", 0.0368, 0.2248, 0.4018], ["O", "18f", 0.0405, 0.217, 0.8963]], "relaxed_in": "r²SCAN", "starting_structure": "a guess, made by putting other elements into another crystal's structure, and relaxing or resizing it with learned potentials"}, "values": {"band_gap_eV": 0.5, "gap_type": "indirect, but nearly direct", "valence_top_at": "near k = (0.21, 0.25, 0.53)", "conduction_bottom_at": "zone-boundary point k = (0.5, 0, 0.5)", "least_direct_gap_eV": 0.52, "least_direct_gap_at": "near k = (0.71, −0.25, 0.39)", "band_gap_with_spin_orbit_eV": null}, "ground_state": {"method": "r²SCAN", "program": "dft", "energy_above_hull_meV_per_atom": 0, "band_gap_eV": 0.0, "band_gap_with_spin_orbit_eV": 0.0, "magnetic_order": "ferromagnetic"}, "notes_on_the_results": {"notes": ["At their nearest, the two edges' k-points lie 0.20 Å⁻¹ apart.", "Both edges belong to the majority spin.", "HSE06's state is the lower of two that were found with the d or f orbitals filled differently, by 7 meV per atom.", "The structure was relaxed as a metal's, since r²SCAN leaves it no gap.", "The remaining notes are on the crystal's structure and ground state.", "The ground state's moments on plutonium are the spins alone, without the orbital moments that spin–orbit coupling brings. The real moments on plutonium, and their order, may be quite different, or they may vanish.", "r²SCAN puts the filled 5f levels of plutonium too high and the empty ones too low, which can close a gap, and then makes its magnetic order unreliable. Such salts are usually insulators, so the real crystal may well have a gap."]}, "run_times": {"this_property": ["HSE06 single point with band energies (19 atoms, 4×4×4 k-mesh, bands at 8 k-points, spin-polarised): 22 min on 16 vCPUs (Intel Xeon).", "HSE06 single point with band energies, 3 runs (19 atoms, 4×4×4 k-mesh, spin-polarised): from 25 min (bands at 9 k-points) to 27 min (bands at 8 k-points) on 32 vCPUs (Intel Xeon), summing to 77 min.", "PBEsol+U single point, 2 runs (19 atoms, 3×3×3 k-mesh, spin-polarised): 67 to 86 s each on 4 vCPUs (Intel Xeon).", "PBEsol+U search for the lowest filling of the orbitals (19 atoms, 3×3×3 k-mesh, spin-polarised, light settings): 17 min on 4 vCPUs (Intel Xeon).", "Together these used 48 vCPU-hours."]}}